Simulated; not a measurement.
{"formula": "ZnSiO3", "space_group": "Ibam", "property": "Seebeck coefficient against doping and temperature", "of": {"carriers": "holes"}, "method": {"name": "Boltzmann equation at a constant relaxation time, on HSE06's bands with spin–orbit coupling", "program": "The DFT code and BoltzTraP2 26.3.1", "known_error": "In our only tests with gaps over 1 eV in r²SCAN, on three oxides and TiCoSb, whose gaps reach 2.2 eV, it fell short of all 14 measured coefficients, typically by a third. Our tests had bands that were fitted to HSE06's levels at fewer k-points."}, "notes": ["Each mass is that of one parabolic band with as many holes and the same conductivity or Seebeck coefficient.", "The values without an axis are for grains of all orientations side by side.", "While one sign of carrier conducts, the coefficient depends on how the relaxation time changes with energy, and not on its length. The second set of values has scattering in proportion to the density of states, which in doped crystals missed measurements by more, nearly always falling short, and sometimes had the wrong sign.", "Doping only moves the Fermi level in the static crystal's bands, which is crude at 10²¹ per cm³. Phonon drag and polarons are left out, and whether the crystal can be so doped or so heated isn't calculated.", "The remaining notes are on the crystal's structure and ground state.", "The gap in r²SCAN is typically 20 to 30% too narrow, by our tests."], "caution": "Some of these results are doubtful; see the notes after them.", "values": {"net_doping_per_cm3": [1e+18, 1e+19, 1e+20, 1e+21], "seebeck_coefficient_microvolt_per_K": {"300 K": [816, 618, 419, 223], "600 K": [883, 684, 486, 288], "900 K": [921, 723, 524, 327]}, "seebeck_coefficient_with_scattering_by_density_of_states_microvolt_per_K": {"300 K": [791, 592, 395, 206], "600 K": [896, 697, 499, 305], "900 K": [947, 748, 550, 353]}, "seebeck_coefficient_by_axis_microvolt_per_K": {"a": {"300 K": [799, 601, 402, 205], "600 K": [862, 663, 465, 267], "900 K": [902, 704, 505, 308]}, "b": {"300 K": [809, 611, 412, 214], "600 K": [863, 665, 466, 268], "900 K": [901, 703, 504, 306]}, "c": {"300 K": [837, 639, 440, 244], "600 K": [907, 708, 510, 313], "900 K": [940, 742, 544, 345]}}, "conductivity_over_relaxation_time_1e18_per_ohm_m_s": {"300 K": [0.0028, 0.028, 0.28, 2.5], "600 K": [0.0019, 0.019, 0.19, 1.8], "900 K": [0.0016, 0.016, 0.16, 1.6]}, "conductivity_over_relaxation_time_by_axis_1e18_per_ohm_m_s": {"a": {"300 K": [0.0031, 0.031, 0.3, 2.7], "600 K": [0.0018, 0.018, 0.17, 1.7], "900 K": [0.0014, 0.014, 0.14, 1.3]}, "b": {"300 K": [0.0021, 0.021, 0.21, 1.9], "600 K": [0.0013, 0.013, 0.13, 1.2], "900 K": [0.001, 0.01, 0.1, 0.97]}, "c": {"300 K": [0.0031, 0.031, 0.31, 3.0], "600 K": [0.0025, 0.025, 0.25, 2.5], "900 K": [0.0024, 0.024, 0.24, 2.4]}}, "fermi_level_below_the_valence_band_top_eV": {"300 K": [-0.2, -0.14, -0.08, -0.01], "600 K": [-0.44, -0.32, -0.2, -0.08], "900 K": [-0.69, -0.52, -0.34, -0.15]}, "conductivity_mass_in_electron_masses": {"300 K": [10, 10, 10, 11], "600 K": [15, 15, 15, 16], "900 K": [18, 18, 18, 18]}, "seebeck_mass_in_electron_masses": {"300 K": [12, 12, 12, 12], "600 K": [10, 10, 10, 10], "900 K": [9.1, 9.1, 9.1, 9.0]}, "highest_power_factor_over_relaxation_time_1e10_W_per_m_K2_s": {"300 K": 13, "600 K": 15, "900 K": 17}, "doping_at_that_power_factor_per_cm3": {"300 K": 1e+21, "600 K": 1e+21, "900 K": 1e+21}, "seebeck_coefficient_at_that_power_factor_microvolt_per_K": {"300 K": 223, "600 K": 288, "900 K": 327}, "gap_of_these_bands_eV": 5.7}, "structure": {"cell": {"a": 9.385, "b": 9.625, "c": 5.469}, "sites": [["Zn", "8g", 0, 0.1886, 0.25], ["Si", "8j", 0.2084, 0.4179, 0], ["O", "8f", 0.3347, 0, 0.25], ["O", "8j", 0.12, 0.8963, 0], ["O", "8j", 0.1189, 0.274, 0]], "relaxed_in": "r²SCAN", "starting_structure": "a calculated one from the Alexandria database"}, "ground_state": {"method": "r²SCAN", "program": "dft", "energy_above_hull_meV_per_atom": 39, "magnetic_order": "none"}, "notes_on_the_results": {"notes": ["The holes are so heavy that they may hop rather than move in bands, which the calculation assumes.", "HSE06's levels were calculated at every k-point. A rough fit to them, from r²SCAN's bands, served only to choose the first of those k-points.", "The bands have a gap of 5.70 eV, against a gap of 4.34 eV in r²SCAN with spin–orbit coupling.", "Within 0.3 eV of their top, the valence bands have maxima at a point near k = (0.73, 0, 0.01) (2 valleys), at the zone-boundary point k = (0, 0.5, 0.5) (2 valleys, shared by 2 bands, 0.01 eV lower), at the zone-boundary point k = (0, 1, 0) (one valley, 0.05 eV lower), at a point near k = (0.01, 0.35, 0) (2 valleys, 0.08 eV lower) and further off at other points. Here k is in the reciprocal axes of the conventional cell. Valleys with a barrier of under 15 meV between them count as one. Where two bands cross, the interpolation can make the crossing look like a valley.", "The sums count the calculated bands' states within 1.2 eV of the band edges, with BoltzTraP2's limit on the Fermi function's argument (fd._FD_XMAX) set to 60. For the second set, our script finds the mean squared velocity at each energy in bins of 0.005 meV, on up to eight randomly shifted k-meshes.", "BoltzTraP2 interpolated the bands from 141 k-points that symmetry leaves distinct, and misses further points near the edges by about 3 meV. As a check, the sums were repeated with those further points in the interpolation, with other random shifts. That changes the given tables of Seebeck coefficients and conductivities by 6% or less, with a coefficient's size taken as at least 86 μV/K and at most 500.", "The highest power factor is sought among the dopings of 10¹⁷ to 10²¹ per cm³ that give the coefficient the carriers' own sign, and leave the Fermi level within 0.5 eV of the gap. At 300, 600 and 900 K it is still rising at one of those limits.", "The remaining notes are on the crystal's structure and ground state.", "The crystal's relaxation moved far from the starting structure.", "Another structure of this formula, a measured one (COD 2106565) in space group C2/c, lies 11 meV per atom below the crystal."]}, "run_times": {"this_property": ["r²SCAN+SOC single point with band energies, 5 runs (20 atoms, 45 k-points): from 11 s (bands at 31 k-points) to 37 s (bands at 71 k-points) on 16 vCPUs, summing to 1.8 min.", "Gaussian-process model of a hybrid's correction to the bands, 4 runs: 1 to 2 s each on 4 vCPUs (Intel Xeon), summing to 7 s.", "HSE06+SOC single point with band energies, 4 runs (20 atoms, 3×3×3 k-mesh, light settings): from 60 s (bands at 12 k-points) to 3.1 min (bands at 9 k-points) on 16 vCPUs, summing to 7.5 min.", "HSE06+SOC single point with band energies, 3 runs (20 atoms, 3×3×3 k-mesh, light settings): from 10 min (bands at 62 k-points) to 18 min (bands at 61 k-points) on 16 vCPUs (Intel Xeon), summing to 43 min.", "BoltzTraP2, band interpolation and Boltzmann transport, 2 runs (20 atoms, 13 bands): 41 s (141 irreducible k-points) and 41 s (181 irreducible k-points) on 4 vCPUs (Intel Xeon).", "BoltzTraP2, band interpolation and search for valleys (20 atoms, 13 bands, 141 irreducible k-points): 5 s on 4 vCPUs (Intel Xeon).", "Together these used 14 vCPU-hours."]}}